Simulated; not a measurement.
{"subject": "A step of wet etching: the Si–Si bond of Si(SiH₃)₂(OH)–SiH₃, attacked in water by H₂O₂ with NH₃, as an oxidant, with 3 further water molecules", "context": "The cluster is a free molecule that stands for one site of silicon, with no lattice to hold it. The etchant is met in the SC-1 clean. Clusters and etchants are crossed systematically, so this needn't be a workable etch, and one step's rate isn't a film's etch rate.", "cluster_smiles": "O[Si:1]([SiH3])([SiH3])[SiH3:2]", "etchant_smiles": "[OH:3][OH:4].N", "numbered_atoms": "1 is the centre, 2 leaves it, and 3 or an atom like it attacks, and parts from 4. Protons on N, O, S and halogens are free to move, so the names are of the starting forms.", "total_charge": 0, "method": {"search": "A learned potential (OrbMol-v2), with a correction for the solvent that we fitted to DFT, searched at random for the complexes, intermediates and saddles, with protons passing directly or by way of the other molecules. It kept only paths on which the named etchant breaks the named bond, though a water may bind the centre too, and which leave the cluster's other bonds whole. So an attack by another of the molecules, on another bond or on a capping group may be faster. Most of that search ran on a quicker network that we taught to copy the potential, which then refined the lowest. All structures are closed shells, so no path by way of radicals, or of the solid's own electrons and holes, was searched.", "structures_and_vibrations": "B3LYP-D4 in PySCF, in a C-PCM continuum of water with SMD's radii (but at least 2 Å for metals), then converged the lowest candidates, followed each saddle downhill to both its ends by relaxations in short steps, and gave the vibrations, by differences of its forces. Its basis is def2-SVP on H to F, and def2-TZVP on heavier atoms without the main groups' f functions, with diffuse functions on N, chalcogens and halogens. Every structure, vibration and energy here is from DFT or beyond. ", "energies": "Final energies are single points by PySCF, in the def2-TZVPD basis with density fitting, in SMD's continuum of water at 25 °C, with SMD18's radii for Br and I and at least 2 Å for each metal. Elements past Kr have def2's scalar-relativistic core potentials, and there is no other relativity, no spin–orbit coupling and no counterpoise correction. The second continuum is C-PCM, with 1.2 times the van der Waals radii (1.32 Å for H, and at least 2.4 Å for metals) and no surface tensions. The values in a vacuum are on the same structures. There most ions with two or more negative charges don't bind their last electrons, which only the basis holds in. CCSD(T) is a composite estimate of its basis limit in a vacuum, with ωB97M-V's solvation energy added: Hartree–Fock in quadruple zeta, MP2's correlation extrapolated from triple and quadruple zeta (both by PySCF), and Psi4's DLPNO-CCSD(T) less its local MP2 in triple zeta, with its normal cut-offs, but for a tight one on pairs and looser ones on triples. The bases are jun-cc-pV(n+d)Z for H, B to F and Al to Cl, cc-pwCVnZ for the d block, and aug-cc-pwCVnZ less its highest diffuse shell for the heavier p block, with core potentials from Cu on. The d block's outer cores and the heavier p block's d shells are correlated, and other cores are frozen. On 14 small reactions of ours, the local approximation was 0.014 eV (0.6% of their mean size) from canonical CCSD(T) on average, and at most 0.04 eV (3%), and bound every complex a little too weakly. ωB97M-V was repeated in def2-QZVPPD, as a check of the basis. Psi4 repeated ωB97M-V as a second code, with PCMSolver's IEF-PCM on the same spheres, in the median of five tilings. It began from PySCF's orbitals in a small basis, and took from PySCF SMD's surface tensions and any core potentials' integrals.", "charges_and_bond_orders": "Charges, Wiberg's bond orders (both in intrinsic atomic orbitals) and frontier levels are ωB97M-V's in SMD. Atoms are numbered by their lines in that point's own structure, and angles are in degrees.", "free_energies": "A free energy adds to each method's energy the zero-point and thermal terms of a rigid rotor and harmonic oscillator, with Grimme's free-rotor entropy for soft modes, at 1 mol/L. Each state is the lowest arrangement that was found for it, with no symmetry number or entropy of conformers, so values are for one bond. Changes of conformer and of hydrogen bonds, the moves of protons away from an intermediate's centre or within the reactants' and products' complexes, and a metal's uptake of water are all taken to be fast.", "barriers_and_rates": "The barrier is the largest rise in free energy along the path, from the separate reactants, their complex, or any intermediate that is reached before that rise's top. B3LYP-D4, with estimated thermal terms, judges which minima off the path are so reached. But where such a minimum seemed deep enough to raise the barrier, and its way in lay within about 30 kJ/mol of that top, ωB97M-V at 25 °C settles it for all methods. Every method's barrier is along the path that is lowest by ωB97M-V, which needn't be its own lowest. Rates are Eyring's, with no tunnelling or recrossing. The continuum is that of pure water at 25 °C at every temperature, which is a rough stand-in for a hot or concentrated bath, and its own entropy is counted in the energy. Bringing molecules together costs a gas's entropy here, so a barrier from the separate reactants probably grows too fast with temperature, by roughly 15 kJ/mol in 100 K, and these rates give no reliable activation energy."}, "known_errors": "These calculations missed their check against measurements, in every method. On 31 measured rates of molecules in water, ωB97M-V's barriers are 13 kJ/mol (17%) off on average, which is over a hundredfold in rate. It orders 49 of 53 clearly different pairs of molecules' rates rightly, but its differences are about as far off as the measured ones are large. Against 19 etch rates of Si, Ge and their compounds, each taken as one site's barrier, it's 27 kJ/mol (30%) off, and orders only 16 of 21 clear pairs rightly, so it doesn't predict selectivities. Its 22 activation energies are 30 kJ/mol (51%) too low on average. No molecule tested an oxidation, fluoride's attack on Si, or any bond of Si or Ge but Si–O, and nothing tested HfO₂, ZrO₂, a low-k film or any III–V compound but AlN. For Si–Si and Si–H bonds, ωB97M-V's barriers are 4 kJ/mol (5%) off on average against five etch rates of silicon, in baths with no oxidant. In our oxidations by peroxides, ωB97M-V is on average 14 kJ/mol (about 12% of the barrier) above CCSD(T) at 100 highest saddles whose O–O is over 1.7 Å, by up to 49, but on average level with it at 292 shorter ones. So a barrier with a long O–O is probably too high, and its choice between two mechanisms with unlike O–O lengths is unreliable. The products' complex is the lowest oxidised form that was found, which may lie further steps beyond the last saddle. In our own tests, three new searches in place of the one, with an earlier and less thorough way of following them up, moved 102 barriers by 4 kJ/mol (6%) on average, 13 of them by over 10, and by at most 26. Converging and vibrating the structures again in a triple-zeta basis on every atom moved 21 smaller cases' barriers by 1.2 kJ/mol (1.4%) on average, and by at most 4. The forces leave out the grid's response. Adding it, on a finer grid, moved 34 structures' free energies by 0.3 kJ/mol on average (0.4% of a typical barrier), and by at most 3.", "separate_reactants": {"about": "The zero of every level is the cluster alone at 1 mol/L, and the etchant together with its waters at 1 mol/L, each in the continuum. That leaves out the coming together of NH₃ and H₂O₂ from a dilute bath, whose free energy is +3 kJ/mol by ωB97M-V at 1 mol/L, from three waters round each.", "cluster": {"centre": "Si2", "centre's_charge": 0.52, "centre's_neighbours": [{"atoms": "Si2–Si5", "group": "SiH₃, which leaves", "length_ang": 2.355, "bond_order": 0.95, "charge": 0.36}, {"atoms": "Si2–O1", "group": "OH", "length_ang": 1.682, "bond_order": 0.74, "charge": -0.9, "hydrogen_bonds_accepted": 0, "angle_from_the_leaving_atom": 111}, {"atoms": "Si2–Si3", "group": "SiH₃", "length_ang": 2.348, "bond_order": 0.97, "charge": 0.39, "angle_from_the_leaving_atom": 110}, {"atoms": "Si2–Si4", "group": "SiH₃", "length_ang": 2.355, "bond_order": 0.95, "charge": 0.36, "angle_from_the_leaving_atom": 109}], "highest_filled_eV": -9.275, "lowest_empty_eV": 0.667}, "etchant_with_its_waters": {"molecules": "H₂O₂ + NH₃ + 3 H₂O", "highest_filled_eV": -10.094}}, "mechanism": "oxidation in several steps", "lowest_path_found": [{"point": "the reactants' complex", "molecules": "Si₄H₉O⁻ + H₂O₂ + NH₄⁺ + 3 H₂O", "free_energy_at_25_C_kJ_per_mol": {"ωB97M-V": 16.0, "PBE0-D3(BJ)": 6.9, "r²SCAN-D4": 3.9, "LC-ωPBE-D3(BJ)": 13.4, "ωB97M-V in C-PCM": 17.9}, "energy_without_thermal_terms_by_ωB97M-V_kJ_per_mol": -45.8, "centre": "Si2", "centre's_charge": 0.56, "centre's_neighbours": [{"atoms": "Si2–Si5", "group": "SiH₃, which leaves", "length_ang": 2.361, "bond_order": 0.94, "charge": 0.32}, {"atoms": "Si2–O1", "group": "O", "length_ang": 1.628, "bond_order": 0.86, "charge": -1.0, "hydrogen_bonds_accepted": 3, "angle_from_the_leaving_atom": 112}, {"atoms": "Si2–Si3", "group": "SiH₃", "length_ang": 2.36, "bond_order": 0.94, "charge": 0.32, "angle_from_the_leaving_atom": 106}, {"atoms": "Si2–Si4", "group": "SiH₃", "length_ang": 2.36, "bond_order": 0.94, "charge": 0.32, "angle_from_the_leaving_atom": 107}], "imaginary_modes_counted_as_real_per_cm": ["13i"]}, {"point": "saddle 1", "what": "Between the two ends of its descents, Si2–O6 forms and H25 moves from O6 to N8.", "unstable_mode_per_cm": "94i", "that_mode_mostly_changes": ["Si2–O6"], "free_energy_at_25_C_kJ_per_mol": {"ωB97M-V": 52.2, "PBE0-D3(BJ)": 56.9, "r²SCAN-D4": 45.2, "LC-ωPBE-D3(BJ)": 59.7, "ωB97M-V in C-PCM": 57.9}, "energy_without_thermal_terms_by_ωB97M-V_kJ_per_mol": -19.6, "centre": "Si2", "centre's_charge": 0.62, "centre's_neighbours": [{"atoms": "Si2–Si5", "group": "SiH₃, which leaves", "length_ang": 2.355, "bond_order": 0.92, "charge": 0.33}, {"atoms": "Si2–O1", "group": "OH", "length_ang": 1.698, "bond_order": 0.69, "charge": -0.88, "hydrogen_bonds_accepted": 1, "angle_from_the_leaving_atom": 124}, {"atoms": "Si2–Si3", "group": "SiH₃", "length_ang": 2.349, "bond_order": 0.94, "charge": 0.34, "angle_from_the_leaving_atom": 114}, {"atoms": "Si2–Si4", "group": "SiH₃", "length_ang": 2.398, "bond_order": 0.87, "charge": 0.26, "angle_from_the_leaving_atom": 98}, {"atoms": "Si2–O6", "group": "O(O)", "length_ang": 2.187, "bond_order": 0.23, "charge": -0.54, "hydrogen_bonds_accepted": 2, "angle_from_the_leaving_atom": 80}], "other_changing_bonds": [{"atoms": "O6–H25", "length_ang": 1.562, "bond_order": 0.17}, {"atoms": "N8–H25", "length_ang": 1.085, "bond_order": 0.69}]}, {"point": "intermediate 1", "what": "an adduct", "molecules": "Si₄H₁₁O₃⁻ + NH₄⁺ + 3 H₂O", "free_energy_at_25_C_kJ_per_mol": {"ωB97M-V": 34.0, "PBE0-D3(BJ)": 42.5, "r²SCAN-D4": 33.7, "LC-ωPBE-D3(BJ)": 40.9, "ωB97M-V in C-PCM": 41.1}, "energy_without_thermal_terms_by_ωB97M-V_kJ_per_mol": -36.2, "centre": "Si2", "centre's_charge": 0.58, "centre's_neighbours": [{"atoms": "Si2–Si5", "group": "SiH₃, which leaves", "length_ang": 2.367, "bond_order": 0.92, "charge": 0.32}, {"atoms": "Si2–O1", "group": "OH", "length_ang": 1.798, "bond_order": 0.53, "charge": -0.97, "hydrogen_bonds_accepted": 0, "angle_from_the_leaving_atom": 94}, {"atoms": "Si2–Si3", "group": "SiH₃", "length_ang": 2.355, "bond_order": 0.94, "charge": 0.36, "angle_from_the_leaving_atom": 121}, {"atoms": "Si2–Si4", "group": "SiH₃", "length_ang": 2.358, "bond_order": 0.94, "charge": 0.34, "angle_from_the_leaving_atom": 119}, {"atoms": "Si2–O7", "group": "O(O)", "length_ang": 1.97, "bond_order": 0.37, "charge": -0.52, "hydrogen_bonds_accepted": 2, "angle_from_the_leaving_atom": 84}]}, {"point": "saddle 2", "what": "Between the two ends of its descents, Si5–O6 forms, Si2–Si5 breaks, O6–O7 breaks and H12 moves from O1 to O7.", "unstable_mode_per_cm": "288i", "that_mode_mostly_changes": ["O6–O7", "Si5–O6"], "free_energy_at_25_C_kJ_per_mol": {"ωB97M-V": 50.2, "PBE0-D3(BJ)": 46.2, "r²SCAN-D4": 20.0, "LC-ωPBE-D3(BJ)": 71.3, "ωB97M-V in C-PCM": 51.5}, "energy_without_thermal_terms_by_ωB97M-V_kJ_per_mol": -17.3, "centre": "Si2", "centre's_charge": 0.76, "centre's_neighbours": [{"atoms": "Si2–Si5", "group": "SiH₃, which leaves", "length_ang": 2.48, "bond_order": 0.69, "charge": 0.26}, {"atoms": "Si2–O1", "group": "OH", "length_ang": 1.741, "bond_order": 0.58, "charge": -0.89, "hydrogen_bonds_accepted": 1, "angle_from_the_leaving_atom": 156}, {"atoms": "Si2–Si3", "group": "SiH₃", "length_ang": 2.352, "bond_order": 0.93, "charge": 0.31, "angle_from_the_leaving_atom": 96}, {"atoms": "Si2–Si4", "group": "SiH₃", "length_ang": 2.392, "bond_order": 0.87, "charge": 0.26, "angle_from_the_leaving_atom": 90}, {"atoms": "Si2–O6", "group": "O(O)", "length_ang": 1.771, "bond_order": 0.56, "charge": -0.55, "hydrogen_bonds_accepted": 1, "angle_from_the_leaving_atom": 71}], "other_changing_bonds": [{"atoms": "Si5–O6", "length_ang": 2.547, "bond_order": 0.14}, {"atoms": "O6–O7", "length_ang": 1.581, "bond_order": 0.85}]}, {"point": "the products' complex", "molecules": "Si₄H₉O₂⁻ + NH₄⁺ + 4 H₂O", "free_energy_at_25_C_kJ_per_mol": {"ωB97M-V": -502.0, "PBE0-D3(BJ)": -483.1, "r²SCAN-D4": -496.3, "LC-ωPBE-D3(BJ)": -493.7, "ωB97M-V in C-PCM": -501.0}, "energy_without_thermal_terms_by_ωB97M-V_kJ_per_mol": -568.5, "centre": "Si2", "centre's_charge": 1.08, "centre's_neighbours": [{"atoms": "Si2–Si5", "group": "SiH₃(O), which leaves", "length_ang": 3.113, "bond_order": 0, "charge": 1.02}, {"atoms": "Si2–O1", "group": "O(Si)", "length_ang": 1.673, "bond_order": 0.68, "charge": -1.01, "hydrogen_bonds_accepted": 0}, {"atoms": "Si2–Si3", "group": "SiH₃", "length_ang": 2.362, "bond_order": 0.9, "charge": 0.29}, {"atoms": "Si2–Si4", "group": "SiH₃", "length_ang": 2.359, "bond_order": 0.91, "charge": 0.3}, {"atoms": "Si2–O6", "group": "O", "length_ang": 1.608, "bond_order": 0.91, "charge": -1.02, "hydrogen_bonds_accepted": 3}]}], "barrier": {"at_25_C_kJ_per_mol": {"ωB97M-V": 52.2, "PBE0-D3(BJ)": 56.9, "r²SCAN-D4": 45.2, "LC-ωPBE-D3(BJ)": 71.3, "ωB97M-V in C-PCM": 57.9}, "range_over_the_methods_kJ_per_mol": 26.1, "that_range_as_percent_of_ωB97M-V's_barrier": 50, "by_ωB97M-V_it_runs": "from the separate reactants to saddle 1", "its_parts_by_ωB97M-V_kJ_per_mol": {"energy_in_a_vacuum": 28.5, "the_continuum": -48.1, "zero_point_energy": 13.1, "thermal_enthalpy": -2.3, "minus_T_times_entropy": 61.0}, "the_same_rise_by_the_structures'_B3LYP-D4_kJ_per_mol": 61.2, "the_same_rise_in_repeats_kJ_per_mol": {"ωB97M-V/def2-QZVPPD": 54.7, "ωB97M-V by Psi4": 52.0}}, "rates": [{"celsius": 25, "barrier_by_ωB97M-V_kJ_per_mol": 52.2, "log10_of_the_rate_per_second_with_1_mol_per_L_of_etchant_with_its_parts_together": {"ωB97M-V": 3.6, "PBE0-D3(BJ)": 2.8, "r²SCAN-D4": 4.9, "LC-ωPBE-D3(BJ)": 0.3, "ωB97M-V in C-PCM": 2.6}}, {"celsius": 80, "barrier_by_ωB97M-V_kJ_per_mol": 63.6, "log10_of_the_rate_per_second_with_1_mol_per_L_of_etchant_with_its_parts_together": {"ωB97M-V": 3.5, "PBE0-D3(BJ)": 2.8, "r²SCAN-D4": 4.5, "LC-ωPBE-D3(BJ)": 0.7, "ωB97M-V in C-PCM": 2.6}}], "net_reaction": {"about": "That bond's reaction with the neutral reagent, between separate molecules in the continuum with no explicit water, each at 1 mol/L but for water, which is pure. The path's own products may differ from these, as by taking up water. Against eight measured equilibria, ωB97M-V's net reactions are 28 kJ/mol (109%) too favourable for the four in which HF replaces a borate's OH, and 6 (47%) off on average for the rest.", "smiles": "OO + O[Si]([SiH3])([SiH3])[SiH3] >> O + O[Si]([SiH3])([SiH3])O[SiH3]", "free_energy_at_25_C_kJ_per_mol": {"ωB97M-V": -517.2, "PBE0-D3(BJ)": -489.3, "r²SCAN-D4": -503.6, "LC-ωPBE-D3(BJ)": -505.8, "CCSD(T)": -525.8, "ωB97M-V in C-PCM": -519.5}, "energy_without_thermal_terms_by_ωB97M-V_kJ_per_mol": -532.8}, "other_saddles_or_held_points": {"about": "These are the structures' own B3LYP-D4 energies, with no thermal terms, above the reactants' complex. None is on the paths above.", "list": [{"between": ["the reactants' complex", "an intermediate with the bond whole"], "is_a_saddle": true, "energy_kJ_per_mol": 43.0, "changing_bonds_ang": ["Si–O 2.43", "O–H 1.53", "N–H 1.10"]}, {"between": ["the products' complex", "an intermediate with the bond whole"], "is_a_saddle": true, "energy_kJ_per_mol": 53.9, "changing_bonds_ang": ["Si–Si 2.43", "Si–O 2.61", "O–O 1.64"]}]}, "starts_in_the_search": 8835, "series": ["Si–SiH₃, with OH or SiH₃ on the centre, in which what changes is the number of SiH₃ groups on the centre", "Si(OH)–SiH₃, with SiH₃ or GeH₃ on the centre, in which what changes is the number of GeH₃ groups on the centre", "M(OH) with three M′H₃ groups, one of which leaves, in which what changes is the elements M and M′", "Si(SiH₃)(OH)R–SiH₃, in which what changes is the group R on the centre", "Si(SiH₃)₂(OH)–SiH₃ with each etchant"], "structures_ang": {"the separate cluster": ["O 1.769 0.957 -0.796", "Si 0.400 0.199 -0.180", "Si 0.738 -2.098 -0.523", "Si 0.139 0.630 2.121", "Si -1.545 0.896 -1.312", "H 1.812 1.925 -0.749", "H 1.955 -2.570 0.191", "H -0.440 -2.839 0.001", "H 0.890 -2.403 -1.970", "H 1.317 0.153 2.893", "H -0.026 2.088 2.373", "H -1.073 -0.075 2.619", "H -1.761 2.358 -1.143", "H -2.724 0.178 -0.758", "H -1.449 0.602 -2.767"], "the reactants' complex": ["O -0.003 0.246 -0.121", "Si -0.057 1.168 -1.463", "Si -0.966 3.304 -1.037", "Si 2.086 1.505 -2.391", "Si -1.383 0.205 -3.163", "O 2.396 -1.796 0.507", "O 2.276 -0.414 0.911", "N -1.039 -2.187 0.130", "O 0.667 -2.866 2.313", "O -0.990 1.035 2.188", "O -0.060 -0.834 3.927", "H -0.656 -1.192 -0.021", "H -2.376 3.219 -0.560", "H -0.190 4.030 0.008", "H -0.958 4.141 -2.269", "H 1.998 2.307 -3.644", "H 2.745 0.211 -2.729", "H 2.989 2.232 -1.454", "H -2.793 0.013 -2.718", "H -1.406 1.074 -4.373", "H -0.866 -1.131 -3.575", "H 0.835 -3.676 2.817", "H 1.393 -0.134 0.492", "H -0.531 -2.612 0.930", "H -0.889 -2.754 -0.711", "H 1.848 -2.264 1.189", "H 0.409 -2.167 2.974", "H -2.043 -2.155 0.333", "H -0.613 0.777 1.293", "H -0.611 1.906 2.381", "H -0.795 -1.055 4.519", "H -0.417 -0.133 3.318"], "saddle 1": ["O 1.899 -0.376 0.208", "Si 0.768 0.622 0.988", "Si 0.697 2.862 0.284", "Si 2.055 0.810 3.003", "Si -1.238 -0.156 1.945", "O -0.405 0.236 -0.817", "O 0.393 -0.125 -1.990", "N -2.172 1.832 -1.973", "O 1.423 -3.090 0.397", "O -2.373 -1.730 -1.197", "O 0.091 -2.871 -1.985", "H 1.710 -0.409 -0.756", "H -0.702 3.358 0.143", "H 1.340 2.983 -1.056", "H 1.400 3.809 1.195", "H 3.449 1.311 2.786", "H 2.208 -0.471 3.764", "H 1.425 1.771 3.961", "H -1.341 0.311 3.359", "H -1.247 -1.645 1.980", "H -2.482 0.285 1.255", "H -2.802 2.255 -1.283", "H 2.256 -3.585 0.405", "H 0.503 -3.382 -2.697", "H -1.447 1.199 -1.471", "H -1.697 2.580 -2.489", "H 1.687 -2.140 0.438", "H -2.727 1.275 -2.631", "H -1.731 -2.372 -1.556", "H -1.784 -0.978 -0.962", "H 0.231 -1.100 -2.079", "H 0.612 -3.070 -1.166"], "intermediate 1": ["O -1.768 3.163 0.037", "Si -0.711 1.716 -0.116", "Si -1.550 1.341 -2.285", "Si 1.300 2.915 0.164", "Si -1.659 0.644 1.769", "O 1.258 0.138 -1.405", "O 0.336 0.055 -0.277", "N 2.020 -0.902 1.624", "O 0.720 -2.243 -2.703", "O -0.724 -2.420 -0.358", "O 0.704 -3.420 1.774", "H -1.627 3.692 0.837", "H -1.485 -0.078 -2.730", "H -2.981 1.751 -2.389", "H -0.828 2.147 -3.315", "H 2.450 2.103 0.655", "H 1.747 3.575 -1.099", "H 1.113 4.025 1.148", "H -1.866 1.641 2.861", "H -0.893 -0.488 2.364", "H -3.012 0.107 1.437", "H 1.058 -0.686 -1.918", "H 1.390 -0.442 0.904", "H 2.979 -0.965 1.269", "H 2.020 -0.356 2.491", "H 1.643 -1.859 1.807", "H 0.098 -2.506 -1.987", "H 0.161 -2.108 -3.484", "H -1.692 -2.405 -0.373", "H -0.434 -1.468 -0.310", "H 0.144 -3.521 2.559", "H 0.088 -3.148 1.051"], "saddle 2": ["O 1.574 0.364 0.465", "Si 0.049 0.923 1.092", "Si 0.560 2.753 2.477", "Si -0.148 -0.938 2.581", "Si -2.412 1.229 1.129", "O -0.468 1.539 -0.487", "O 0.670 1.870 -1.533", "N 1.245 -0.905 -3.080", "O 1.582 -2.114 -0.539", "O -1.392 -0.390 -2.308", "O -1.092 -2.746 -0.866", "H 1.801 0.862 -0.346", "H 1.877 2.636 3.172", "H -0.469 2.932 3.542", "H 0.604 4.032 1.707", "H -0.639 -0.462 3.909", "H 1.116 -1.691 2.847", "H -1.145 -1.954 2.129", "H -2.887 0.870 2.505", "H -3.182 0.335 0.213", "H -2.932 2.610 0.889", "H 1.558 -1.446 -2.246", "H 2.261 -2.681 -0.145", "H -1.152 -3.518 -1.448", "H 0.232 -0.661 -2.932", "H 1.362 -1.464 -3.931", "H 1.643 -1.233 -0.077", "H 1.797 -0.044 -3.158", "H -1.416 -1.226 -1.785", "H -1.182 0.305 -1.647", "H 0.710 2.836 -1.425", "H -0.127 -2.623 -0.704"], "the products' complex": ["O -2.425 -0.188 -0.003", "Si -1.226 -0.140 1.164", "Si -1.896 1.514 2.711", "Si -1.201 -2.298 2.118", "Si -2.775 0.481 -1.465", "O 0.200 0.221 0.517", "O 0.571 2.533 -0.711", "N 1.078 -0.949 -1.776", "O 3.520 -1.920 -0.595", "O 1.145 1.550 -3.193", "O 2.494 -0.597 1.563", "H -0.271 3.010 -0.679", "H -1.981 2.851 2.054", "H -3.231 1.228 3.310", "H -0.923 1.632 3.834", "H -0.832 -3.323 1.099", "H -0.197 -2.381 3.217", "H -2.520 -2.688 2.692", "H -4.142 0.058 -1.847", "H -1.811 0.017 -2.493", "H -2.718 1.963 -1.388", "H 1.606 -0.284 1.216", "H 0.407 1.678 -0.209", "H 0.945 1.992 -2.327", "H 1.181 -0.162 -2.447", "H 0.459 -1.664 -2.167", "H 4.345 -1.481 -0.852", "H 2.004 -1.361 -1.551", "H 0.669 -0.554 -0.878", "H 2.012 1.892 -3.457", "H 3.228 -1.457 0.233", "H 2.284 -1.176 2.311"]}, "run_times": ["search by a learned potential (OrbMol-v2) plus a model of solvation (32 atoms): 941 s on 32 vCPUs (AMD EPYC).", "convergence of saddles, with the descents to their ends, by B3LYP-D4 in C-PCM water, in PySCF, 7 runs (32 atoms): 268 to 1,425 s each on 16 vCPUs (AMD EPYC, Intel Xeon).", "relaxation of the lowest candidates by B3LYP-D4 in C-PCM water, in PySCF, 3 runs (32 atoms): 630 to 758 s each on 16 vCPUs (AMD EPYC).", "vibrations by B3LYP-D4 in C-PCM water, in PySCF, 5 runs (32 atoms): 666 to 912 s each on 32 vCPUs (AMD EPYC, Intel Xeon).", "def2-TZVPD single points in PySCF, in four functionals in SMD water, and in ωB97M-V also in C-PCM and a vacuum, 9 runs (32 atoms): 692 to 958 s each on 8 vCPUs (AMD EPYC, Intel Xeon).", "search by a learned potential (OrbMol-v2) plus a model of solvation, 3 runs (15 to 17 atoms): 21 to 508 s each on 16 vCPUs (AMD EPYC).", "relaxation of the lowest candidates by B3LYP-D4 in C-PCM water, in PySCF, 5 runs (3 to 17 atoms): 17 to 224 s each on 4 vCPUs (AMD EPYC).", "vibrations by B3LYP-D4 in C-PCM water, in PySCF, 3 runs (15 to 17 atoms): 125 to 168 s each on 16 vCPUs (AMD EPYC, Intel Xeon).", "search by a learned potential (OrbMol-v2) plus a model of solvation, 2 runs (3 to 4 atoms): 10 to 60 s each on 4 vCPUs (AMD EPYC).", "vibrations by B3LYP-D4 in C-PCM water, in PySCF, 2 runs (3 to 4 atoms): 7 to 13 s each on 4 vCPUs (AMD EPYC).", "ωB97M-V/def2-QZVPPD single point in SMD water, in PySCF, 5 runs (32 atoms): 305 to 470 s each on 16 vCPUs (AMD EPYC).", "def2-TZVPD single points in PySCF, in four functionals in SMD water, and in ωB97M-V also in C-PCM and a vacuum, 5 runs (3 to 17 atoms): 18 to 190 s each on 4 vCPUs (AMD EPYC).", "ωB97M-V/def2-QZVPPD single point in SMD water, in PySCF, 2 runs (15 to 17 atoms): 132 to 157 s each on 4 vCPUs (AMD EPYC)."]}